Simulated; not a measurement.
{"property": "XPS core-level shifts at a defect", "host": "Hf₀.₅Zr₀.₅O₂ in hafnia's polar orthorhombic form, with Hf and Zr in alternate (001) planes", "formula": "HfZrO4", "space_group": "Pc", "defect": "C on a site of O next to a vacancy of O", "symbol": "C_O–v_O(+2)", "charge": 2, "series": ["Core-level shifts of C in Hf₀.₅Zr₀.₅O₂ in hafnia's polar orthorhombic form, with Hf and Zr in alternate (001) planes", "Core-level shifts of the host's atoms around a guest on a site of O next to a vacancy of O in Hf₀.₅Zr₀.₅O₂ in hafnia's polar orthorhombic form, with Hf and Zr in alternate (001) planes"], "method": "Every value is calculated by DFT, and not measured, in the plane-wave PAW program VASP 6.6.1. The cell has 144 sites, on a lattice from r²SCAN in our DFT code, with one mean-value k-point, a cutoff of 410 eV and the PAW files C, Hf_sv_GW, O and Zr_sv. The start is the lowest state of this charge in an earlier search of many sites, shapes and spins, in r²SCAN and HSE06. Its relaxation is in the meta-GGA r²SCAN, as a closed shell. That state's bonds, charges and core levels are used to choose at most three atoms, within 5.5 Å of the defect. On that structure, r²SCAN, the screened hybrid HSE06 and the GGA PBEsol give each one's binding energy as the difference of two total energies (ΔSCF), without and with a whole core hole. Its electron leaves the cell, the valence electrons relax, and the atoms and the other core electrons are held. The hole has no spin, and there is no spin–orbit coupling. Such an energy holds a constant of the PAW file, so only its shift is given, from a reference in the same supercell. Our own code aligns each cell with the perfect one by its far atoms' core levels, and takes out the potential of a charged defect's images, as Kumagai and Oba's point charges (Phys. Rev. B 89, 195205) in the crystal's calculated static permittivity. Bader charges are from critic2, with the smooth valence density summed in the whole density's basins, so they can differ from all-electron ones. The warm-ups start from neutral atoms' density, which in a charged cell draws a harmless warning from VASP's mixer (BRMIX).", "definitions": "A positive shift is to a higher binding energy. It's that between two peaks of one sample, with one Fermi level, in the limit of few defects. A defect that moves the Fermi level also moves all the peaks together, which isn't counted. A charged defect's own potential is counted, with no screening by free carriers or by a nearby defect of the other sign. The initial-state part is from the Kohn–Sham core level in the ground state, and the screening part is the rest, which is negative where the electrons screen the hole better than at the reference. The final state is the one that an SCF with a closed shell reached, and there are no satellites, widths or intensities. Few atoms lie beside a dilute defect, so a shift doesn't show that its peak could be seen. A small v is a vacancy.", "lab_check": "This method missed its lab check, whose mark was a mean miss of 25%. On 36 shifts of a host's atom with one or two known bonds changed, r²SCAN's mean miss was 0.63 eV, or 56% of the measured shifts' mean size (59% in HSE06 and 52% in PBEsol). Of the 34 that were measured at 0.3 eV or more, it gave 33 the right sign and 1 almost no shift, but it gave the smaller shift of Si–H in silicon the wrong sign. All are lines of O, C, Si, Ge or As, so no metal's line was checked, and none was measured at a lone defect in a bulk crystal. They are of the same bond at a surface, at an interface or in a film, where its strain, screening and charge differ. Our shift was too large in 13 of the 14 where our defect was charged (mostly O–H), and too small in 15 of the 22 where it was neutral. On 6 shifts between two forms of a guest, mostly in heavily doped or implanted samples, r²SCAN's mean miss was 2.55 eV (89%), with every sign right. Most of that miss is from two shifts in SiO₂ between forms of opposite charge, which it made about 2.5 times too large.", "known_error": "In our tests in r²SCAN, a cell about twice as large moved 35 shifts at 16 charged defects by a mean 0.02 eV (1.5% of their mean size) and at most 0.08, and 12 shifts at 6 neutral ones by a mean 0.04 eV (6%) and at most 0.15, at a deep defect in silicon. A cutoff of 600 eV with harder PAW files for the light elements moved 20 shifts by a mean 0.01 eV (0.7%). Like atoms' core levels in the perfect cells differ by up to 0.04 eV, and mostly by under 0.01, so a shift of under 0.1 eV means little. Searching 61 defects again, with three times the random moves, found a lower state at 7 of their 183 stable charges (4%).", "notes": ["In our tests on a few gas molecules, this PAW file for Hf, with its frozen core, made Hf 4f shifts from the HfO₂ molecule's line about 0.3 eV (19%) larger than all-electron ΔSCF's in PySCF."], "lines": [{"line": "C 1s", "atom": "C1", "which": "the defect's own C", "neighbours_in_r²SCAN": "1 O at 1.57 Å, 1 Zr at 2.17 Å and 2 Hf at 2.17 to 2.32 Å", "Bader_charge_in_r²SCAN_e": -1.01, "against": "the line of C_O(-2) in the same crystal", "shift_eV": {"r²SCAN": 3.17, "HSE06": 3.26, "PBEsol": 2.98}, "agreement_between_methods": "The three methods agree on the sign. They span 0.28 eV, or 9% of their mean size.", "parts_in_r²SCAN_eV": {"initial_state": 3.01, "screening": 0.16}, "alignment_and_images_included_in_r²SCAN_eV": 0.51, "reference_sites_in_r²SCAN": [{"neighbours": "2 Hf at 2.09 to 2.15 Å, 2 Zr at 2.10 to 2.13 Å and 3 O at 2.63 to 2.64 Å", "Bader_charge_e": -1.77}]}, {"line": "Hf 4f", "atom": "Hf4", "which": "the Hf whose bonds the defect changes most, or one of several such, which is on or near a site of its own, 2.2 Å from the nearest part of the defect", "neighbours_in_r²SCAN": "5 O at 2.07 to 2.14 Å and 1 C at 2.17 Å", "Bader_charge_in_r²SCAN_e": 2.49, "against": "the line of Hf in the perfect crystal", "shift_eV": {"r²SCAN": -0.41, "HSE06": -0.41, "PBEsol": -0.35}, "agreement_between_methods": "The three methods agree on the sign. They span 0.06 eV, or 15% of their mean size.", "parts_in_r²SCAN_eV": {"initial_state": -0.19, "screening": -0.22}, "alignment_and_images_included_in_r²SCAN_eV": 0.24, "reference_sites_in_r²SCAN": [{"neighbours": "7 O at 2.04 to 2.25 Å", "Bader_charge_e": 2.66}]}, {"line": "O 1s", "atom": "O2", "which": "the O whose bonds the defect changes most, or one of several such, which is on or near a site of its own, 1.6 Å from the nearest part of the defect", "neighbours_in_r²SCAN": "1 C at 1.57 Å, 1 Hf at 2.13 Å and 2 Zr at 2.14 to 2.21 Å", "Bader_charge_in_r²SCAN_e": -1.18, "against": "the line of O on the same kind of site in the perfect crystal", "shift_eV": {"r²SCAN": 1.76, "HSE06": 1.77, "PBEsol": 1.79}, "shift_from_the_mean_line_of_all_its_sites_eV": {"r²SCAN": 1.54, "HSE06": 1.54, "PBEsol": 1.56}, "agreement_between_methods": "The three methods agree on the sign. They span 0.03 eV, or 2% of their mean size.", "parts_in_r²SCAN_eV": {"initial_state": 1.86, "screening": -0.1}, "alignment_and_images_included_in_r²SCAN_eV": 0.24, "reference_sites_in_r²SCAN": [{"share": 0.25, "neighbours": "2 Hf at 2.12 to 2.24 Å and 2 Zr at 2.15 to 2.26 Å", "Bader_charge_e": -1.34, "shift_from_the_mean_eV": 0.21}, {"share": 0.25, "neighbours": "2 Hf at 2.13 to 2.25 Å and 2 Zr at 2.13 to 2.26 Å", "Bader_charge_e": -1.34, "shift_from_the_mean_eV": 0.23}, {"share": 0.25, "neighbours": "2 Hf at 2.04 to 2.13 Å and 1 Zr at 2.17 Å", "Bader_charge_e": -1.32, "shift_from_the_mean_eV": -0.22}, {"is_this_atom's": true, "share": 0.25, "neighbours": "2 Zr at 2.04 to 2.16 Å and 1 Hf at 2.13 Å", "Bader_charge_e": -1.32, "shift_from_the_mean_eV": -0.22}]}], "structure_in_r²SCAN": {"shape": "One C lies between the sites, with 1 O at 1.57 Å, 1 Zr at 2.17 Å and 2 Hf at 2.17 to 2.32 Å. A 3-fold site of O is empty, 1.50 Å from the C. A 3-fold site of O is empty, 1.76 Å from the C. The two empty sites are 2.97 Å apart. The empty site of O is of kind 3 of 4, which has 2 Hf at 2.04 to 2.14 Å and 1 Zr at 2.17 Å in the perfect crystal. The empty site of O is of kind 4 of 4, which has 2 Zr at 2.03 to 2.16 Å and 1 Hf at 2.13 Å in the perfect crystal.", "largest_force_eV_per_Å": 0.03, "triplet_above_the_closed_shell_at_this_structure_and_k_point_eV": 2.62, "nearest_and_most_shifted_atoms": {"columns": "atom, x, y and z (Å from the defect's middle), Bader charge (e), and initial-state shift (eV; C 1s, Hf 4f, O 1s and Zr 3d) from its own site in the perfect crystal, or for one of the defect's own atoms from its reference", "rows": ["C1 -0.377 -0.208 0.151 -1.01 +3.01", "O2 -1.627 -0.185 1.100 -1.18 +1.86", "Zr3 0.016 -1.422 1.902 +2.48 -0.27", "Hf4 0.369 1.659 -0.658 +2.49 -0.19", "Hf5 -2.280 -1.314 -0.580 +2.55 +0.02", "Zr6 0.135 -1.333 -3.298 +2.64 +0.35", "Zr7 2.827 1.499 2.009 +2.63 +0.28", "O8 1.644 2.624 0.653 -1.35 +0.79", "O9 -1.156 -2.462 -1.901 -1.36 +0.52", "O10 1.916 0.400 -1.380 -1.33 +0.44", "O11 3.386 -0.224 1.139 -1.33 +0.38", "O12 -3.070 0.393 -1.363 -1.33 +0.29", "O13 2.031 0.371 3.591 -1.33 +0.48", "O14 -1.103 -2.809 0.677 -1.33 +0.16", "O15 -1.671 -0.287 -3.833 -1.33 +0.29", "O16 -1.158 2.398 -1.894 -1.35 +0.58", "O17 4.085 2.479 3.233 -1.32 +0.54", "O18 1.649 -2.261 -4.468 -1.33 +0.45"]}, "references": {"C_O(-2)": "One C lies on a 4-fold site of O, with 2 Hf at 2.09 to 2.15 Å, 2 Zr at 2.10 to 2.13 Å and 3 O at 2.63 to 2.64 Å. The site of O that holds C is of kind 1 of 4, which has 2 Hf at 2.12 to 2.24 Å and 2 Zr at 2.15 to 2.26 Å in the perfect crystal."}, "primitive_cell_Å": ["0.0000 5.0511 0.0000", "-0.0077 0.0000 5.0781", "5.2654 0.0000 -0.0080"], "supercell_matrix": [[-2, 1, -1], [1, -2, -1], [-1, -2, 1]], "nearest_image_Å": 12.5}, "run_times": ["r²SCAN relaxation in VASP, with core levels and a triplet's single point, 2 runs (143 to 144 atoms): 993 to 1,063 s each on 16 vCPUs (AMD EPYC).", "r²SCAN relaxation of the perfect cell in VASP, with core levels (144 atoms): 748 s on 16 vCPUs (AMD EPYC).", "r²SCAN single point in VASP, and its Bader charges in critic2, 3 runs (143 to 144 atoms): 243 to 341 s each on 16 vCPUs (AMD EPYC).", "r²SCAN single points without a core hole and with each, in VASP, from a semilocal warm-up, 4 runs (143 to 144 atoms): 438 to 1,071 s each on 16 vCPUs (AMD EPYC).", "HSE06 single point without a core hole, in VASP, from a semilocal warm-up, 3 runs (143 to 144 atoms): 1,276 to 1,691 s each on 16 vCPUs (AMD EPYC).", "HSE06 single point with a core hole, in VASP, from a semilocal warm-up, 9 runs (143 to 144 atoms): 953 to 1,742 s each on 16 vCPUs (AMD EPYC, Intel Xeon).", "PBEsol single points without a core hole and with each, in VASP, from a semilocal warm-up, 4 runs (143 to 144 atoms): 208 to 499 s each on 16 vCPUs (AMD EPYC).", "PBEsol single point without a core hole, in VASP, from a semilocal warm-up (144 atoms): 122 s on 16 vCPUs (AMD EPYC)."]}